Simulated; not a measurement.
{"material": "BaCuAs", "space_group": "P6_3/mmc (194)", "method": "Plane-wave PAW DFT in our DFT code, on a perfect, fully ordered crystal, which may really be disordered, or stable only at another pressure or temperature. The main method, r²SCAN, relaxed it at 0 K within its space group, and searched its primitive cell for a lower electronic or magnetic state. Its Fermi surface is in r²SCAN, PBEsol, LAK (the meta-GGA of Lebeda, Aschebrock and Kümmel), HSE06 and r²SCAN with spin–orbit coupling, all from that structure and any moments, with no further search. Spin–orbit coupling is left out unless it's named. The interpolated bands were cut into sheets at a row of energies, for a thermal mean at 295 K, and Chambers's formula was summed over the electrons' semiclassical orbits on them, without magnetic breakdown. Except in any section on phonons, the scattering isn't calculated. Every state is assumed to have either the same mean free path λ or the same relaxation time, whose size then cancels from the weak-field Hall coefficient.", "definitions": "The Hall tensor R is that of E = (R B) × J, and is negative for electrons. Its mean is a third of its trace. The Hall density is 1/|eR|, from that mean, and counts the carriers only for a single round pocket. ρλ is the resistivity times an equal path, and its mean is that of the mean conductivity. The Hall mobility is the size of the mean R over the mean resistivity, so in an anisotropic metal it mixes directions. It's left out where the anisotropy is extreme, or puts it above the mobility for every choice of axes. The ballistic conductance is per area of the named plane. x lies along a, y in the plane of a and b, and z at right angles to both.", "tests": "Our tests, as shares of a Hall tensor's largest component (or of 0.5e-10 m³/C, if that is more), for assumed scattering: in the main method, finer meshes and sheets moved about 4,000 metals' tensors at 0 K by a median 0.3%, about one in 100 by over 10%, and the worst by 56%. Our own sum over the triangles stands in for the orbits where the usual sheets failed, where ρλ differs over tenfold between directions, or where the tensors at 0 and 295 K lie very far apart. In PBEsol, VASP with BoltzTraP2 repeated 131 cells of up to 8 atoms within a median 2.5% for equal paths and 5% for equal times, though a tenth were over about 20% off, and the worst 73%. The finer settings moved the mean transverse magnetoresistance at 100 T nm by a median 0.3% of itself and up to 20%, where it's over 0.001%. HSE06's k-mesh is twice as coarse as the others', and neither it nor the phonons' meshes were tested.", "lab_check": "Our Hall coefficients missed their lab check, which was fixed beforehand for equal paths. In 15 nonmagnetic compounds at room temperature, two of them silicides and none an aluminide, the main method's differed from the measured ones by a median 59%, with one sign wrong, and 5 of 14 elements' signs were wrong too. For equal times the compounds' differed by 57%, with no sign wrong. With the phonons' own scattering they differed by 39%, with no sign wrong, in the 14 that gave a value. Most of the measurements are of films or were read off figures, and three doubtful ones were left out. Other studies of three of our worst misses, which we looked for only afterwards, differ from those used by up to tenfold and lie nearer to ours, so these figures may overstate our errors up to twofold.", "series": ["Crystals in P6_3/mmc with 2 Ba, 2 Cu and 2 X in the primitive cell: Hall coefficients"], "doubts": ["Dispersion may matter to its structure, and was left out, so any weakly bound layers or chains may lie too far apart.", "Some of these results are doubtful; see the notes after them."], "with_the_phonons'_scattering": "Its phonons weren't calculated, so its stability is unchecked too.", "Hall_coefficient_at_295_K_for_assumed_scattering_1e-10_m3_C": {"r²SCAN": {"equal_mean_free_paths": {"field along a": -144.0, "field along c": 111.0, "mean": -59.1}, "equal_relaxation_times": {"field along a": -24.3, "field along c": 445.0, "mean": 132.0}}, "PBEsol": {"equal_mean_free_paths": {"field along a": -52.1, "field along c": 32.6, "mean": -23.9}, "equal_relaxation_times": {"field along a": -24.5, "field along c": 142.0, "mean": 31.1}}, "LAK": {"equal_mean_free_paths": {"field along a": -228.0, "field along c": 231.0, "mean": -75.1}, "equal_relaxation_times": {"field along a": -2.1, "field along c": 759.0, "mean": 252.0}}, "r²SCAN with spin–orbit coupling": {"equal_mean_free_paths": {"field along a": -148.0, "field along c": 103.0, "mean": -64.4}, "equal_relaxation_times": {"field along a": -31.5, "field along c": 384.0, "mean": 107.0}}}, "no_result": {"HSE06": "It has a gap, or at least no Fermi surface that could be resolved at 0 K."}, "its_mean_for_equal_paths": {"sign": "All 4 methods with a value have it negative, though they share that assumption.", "range_across_methods_1e-10_m3_C": 51.2, "as_percent_of_their_mean_size": 92.0, "equal_times_give_the_opposite_sign_in": ["r²SCAN", "PBEsol", "LAK", "r²SCAN with spin–orbit coupling"]}, "by_band_in_r²SCAN_for_equal_paths": {"about": "The bands near the Fermi level, upwards in energy, but for those with next to no part. Two that a screw axis sticks together on a face of the zone count as one.", "bands": [{"percent_of_the_conductivity": 0.0, "part_of_the_mean_Hall_coefficient_1e-10_m3_C": 0.02}, {"percent_of_the_conductivity": 49.1, "part_of_the_mean_Hall_coefficient_1e-10_m3_C": 177.0}, {"percent_of_the_conductivity": 50.9, "part_of_the_mean_Hall_coefficient_1e-10_m3_C": -236.0}]}, "magnetoresistance": {"about": "The rise of the resistivity in a field, in % and to no finer than 0.001, for equal paths. It depends only on the field times the path. A mean is over fields and currents along x, y and z. These values have no lab check.", "transverse_mean": {"r²SCAN": {"100 T nm": 2.9, "1000 T nm": 200.0}, "PBEsol": {"100 T nm": 1.6, "1000 T nm": 110.0}, "LAK": {"100 T nm": 4.0, "1000 T nm": 260.0}, "r²SCAN with spin–orbit coupling": {"100 T nm": 2.9, "1000 T nm": 200.0}}, "longitudinal_mean": {"r²SCAN": {"100 T nm": 0.091, "1000 T nm": 1.7}, "PBEsol": {"100 T nm": 0.061, "1000 T nm": 1.7}, "LAK": {"100 T nm": 0.11, "1000 T nm": 1.5}, "r²SCAN with spin–orbit coupling": {"100 T nm": 0.099, "1000 T nm": 1.7}}, "in_r²SCAN_at_100_T_nm": {"field along x": {"current along x": 0.11, "current along y": 1.9, "current along z": 2.2}, "field along y": {"current along x": 1.9, "current along y": 0.11, "current along z": 2.2}, "field along z": {"current along x": 4.7, "current along y": 4.7, "current along z": 0.057}}}, "Fermi_surface": {"r²SCAN": {"rho_lambda_1e-16_ohm_m2": {"along a": 213.0, "along c": 434.0, "mean": 257.0}, "mean_speed_1e5_m_s": 3.47, "ballistic_conductance_1e15_S_m2": {"(0001)": 0.0202, "(10-10)": 0.0326, "(11-20)": 0.0326, "(10-11)": 0.0314}}, "PBEsol": {"rho_lambda_1e-16_ohm_m2": {"along a": 96.2, "along c": 202.0, "mean": 117.0}, "mean_speed_1e5_m_s": 4.23, "ballistic_conductance_1e15_S_m2": {"(0001)": 0.0432, "(10-10)": 0.0719, "(11-20)": 0.072, "(10-11)": 0.0692}}, "LAK": {"rho_lambda_1e-16_ohm_m2": {"along a": 342.0, "along c": 678.0, "mean": 410.0}, "mean_speed_1e5_m_s": 3.04, "ballistic_conductance_1e15_S_m2": {"(0001)": 0.013, "(10-10)": 0.0204, "(11-20)": 0.0204, "(10-11)": 0.0196}}, "r²SCAN with spin–orbit coupling": {"rho_lambda_1e-16_ohm_m2": {"along a": 213.0, "along c": 437.0, "mean": 257.0}, "mean_speed_1e5_m_s": 3.39, "ballistic_conductance_1e15_S_m2": {"(0001)": 0.0203, "(10-10)": 0.0326, "(11-20)": 0.0326, "(10-11)": 0.0313}}}, "at_0_K": {"Hall_coefficient_1e-10_m3_C": {"r²SCAN": {"equal_mean_free_paths": {"field along a": -172.0, "field along c": 101.0, "mean": -81.1}, "equal_relaxation_times": {"field along a": -29.4, "field along c": 502.0, "mean": 148.0}}, "PBEsol": {"equal_mean_free_paths": {"field along a": -54.4, "field along c": 32.2, "mean": -25.5}, "equal_relaxation_times": {"field along a": -26.1, "field along c": 147.0, "mean": 31.4}}, "LAK": {"equal_mean_free_paths": {"field along a": -351.0, "field along c": 200.0, "mean": -168.0}, "equal_relaxation_times": {"field along a": -1.96, "field along c": 996.0, "mean": 331.0}}, "HSE06": "It has a gap, or at least no Fermi surface that could be resolved at 0 K.", "r²SCAN with spin–orbit coupling": {"equal_mean_free_paths": {"field along a": -177.0, "field along c": 93.2, "mean": -86.6}, "equal_relaxation_times": {"field along a": -38.9, "field along c": 426.0, "mean": 116.0}}}, "largest_change_of_a_component_with_finer_meshes_and_sheets_in_r²SCAN": {"equal_mean_free_paths": {"1e-10_m3_C": 0.65, "percent_of_the_largest_component": 0.4}, "equal_relaxation_times": {"1e-10_m3_C": 2.3, "percent_of_the_largest_component": 0.5}}}, "copper_calculated_likewise": {"Hall_coefficient_at_295_K_1e-10_m3_C": {"with_the_phonons'_scattering": {"r²SCAN": -0.399, "PBEsol": -0.389, "RPBE": -0.477}, "equal_mean_free_paths": {"r²SCAN": -0.357, "PBEsol": -0.358, "LAK": -0.35, "HSE06": -0.375}, "equal_relaxation_times": {"r²SCAN": -0.452, "PBEsol": -0.453, "LAK": -0.444, "HSE06": -0.472}}, "transverse_magnetoresistance_at_100_T_nm_percent": {"r²SCAN": 0.027, "PBEsol": 0.027, "LAK": 0.027, "HSE06": 0.028}}, "structure_in_r²SCAN": {"conventional_cell": {"lengths_A": [4.3364, 4.3364, 9.2505], "angles_deg": [90.0, 90.0, 120.0]}, "primitive_vectors_A": [[4.3364, 0.0, 0.0], [-2.1682, 3.7554, 0.0], [0.0, 0.0, 9.2505]], "fractional_sites": [["Ba", 0.0, 0.0, 0.0], ["Ba", 0.0, 0.0, 0.5], ["Cu", 0.3333, 0.6667, 0.25], ["Cu", 0.6667, 0.3333, 0.75], ["As", 0.3333, 0.6667, 0.75], ["As", 0.6667, 0.3333, 0.25]]}, "notes_on_the_results": {"doubts": ["In r²SCAN, LAK and r²SCAN with spin–orbit coupling its Fermi surface is small, so a slight shift of its bands or slight doping could change these values greatly.", "It has a gap, or nearly one, in HSE06, so it may be no metal. A hybrid's coarse mesh can open a false gap.", "The mean Hall coefficient's sign depends on the scattering: r²SCAN's for equal paths is the opposite of that for equal times, and so may be wrong.", "In r²SCAN its bands' parts of the mean Hall coefficient for equal paths nearly cancel, so unequal scattering could change even its sign.", "In r²SCAN its ρλ differs 2-fold between directions, so a polycrystal's Hall coefficient can lie far from this mean."]}, "run_times": ["r²SCAN relaxation of the crystal, with a search for lower electronic states, in our DFT code (6 atoms): 71 s on 32 vCPUs (AMD EPYC 9755).", "r²SCAN Fermi sheets at 295 K, with their orbits in a magnetic field, in our DFT code (6 atoms): 40 s on 16 vCPUs (Intel Xeon).", "r²SCAN Fermi sheets at 0 K, with their orbits in a magnetic field, in our DFT code, 2 runs (6 atoms): 12 to 17 s each on 16 vCPUs (AMD EPYC).", "PBEsol Fermi sheets at 295 K, with their orbits in a magnetic field, in our DFT code (6 atoms): 63 s on 16 vCPUs (AMD EPYC).", "PBEsol Fermi sheets at 0 K, with their orbits in a magnetic field, in our DFT code (6 atoms): 9 s on 16 vCPUs (Intel Xeon).", "LAK Fermi sheets at 295 K, with their orbits in a magnetic field, in our DFT code (6 atoms): 29 s on 16 vCPUs (AMD EPYC).", "LAK Fermi sheets at 0 K, with their orbits in a magnetic field, in our DFT code (6 atoms): 27 s on 16 vCPUs (Intel Xeon).", "HSE06 Fermi sheets at 295 K, with their orbits in a magnetic field, in our DFT code (6 atoms): 56 s on 16 vCPUs (Intel Xeon).", "HSE06 Fermi sheets at 0 K, with their orbits in a magnetic field, in our DFT code (6 atoms): 26 s on 16 vCPUs (AMD EPYC).", "r²SCAN with spin–orbit coupling Fermi sheets at 295 K, with their orbits in a magnetic field, in our DFT code (6 atoms): 61 s on 16 vCPUs (AMD EPYC).", "r²SCAN with spin–orbit coupling Fermi sheets at 0 K, with their orbits in a magnetic field, in our DFT code (6 atoms): 36 s on 16 vCPUs (Intel Xeon)."]}